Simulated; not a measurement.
{"formula": "Ag3As", "space_group": "Pm-3m", "property": "band gap", "method": {"name": "HSE06, without phonons or spin–orbit coupling", "program": "dft", "known_error": "In our tests HSE06 closed several narrow gaps, of up to 0.3 eV, and an optical one of 0.75 eV. A zero can also be false where the real crystal has a lower symmetry."}, "structure": {"cell": {"a": 4.132}, "sites": [["Ag", "3c", 0, 0.5, 0.5], ["As", "1a", 0, 0, 0]], "relaxed_in": "r²SCAN", "starting_structure": "a calculated one from the Alexandria database"}, "values": {"band_gap_eV": 0.0}, "ground_state": {"method": "r²SCAN", "program": "dft", "energy_above_hull_meV_per_atom": 97, "band_gap_eV": 0.0, "magnetic_order": "none"}, "notes_on_the_results": {"notes": ["The remaining notes are on the crystal's structure and ground state.", "Another structure of this formula, one built by analogy with a form of Ag₃Sb, in space group Pmmn, lies 11 meV per atom below the crystal."]}, "run_times": {"this_property": ["HSE06 single point with band energies (4 atoms, 256 k-points, bands at 4 k-points): 11 s on 16 vCPUs (AMD EPYC)."]}}